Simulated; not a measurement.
{"material": "A free film of rutile (P4₂/mnm) TiO2 with (110) faces, 6 layers of cations thick, in a 2×1 cell, at its crystal's own lattice, bare, doped with 1 × (1 Ce for Ti) in the cell", "series": ["A free film of rutile (P4₂/mnm) TiO2 with (110) faces, 6 layers of cations thick, in a 2×1 cell, at its crystal's own lattice, bare, doped with 1 × (a dopant's neutral group) in the cell. What changes is the dopant.", "A free film of TiO2, 6 layers of cations thick, with 4 in each, at its crystal's own lattice, doped with 1 × (1 Ce for Ti) in the cell. What changes is the phase and its face."], "method": "Plane-wave PAW DFT in VASP 6.6.1, with static nuclei and a 600 eV cutoff, on a neutral periodic film of Ti23CeO48 with 14 Å of vacuum and a dipole correction. It was cut from the crystal's r²SCAN+rVV10 structure (indexed on a cell of 4.584, 4.584 and 2.951 Å at 90.0°, 90.0° and 90.0°), with a face of 5.901 × 6.483 Å at 90.0°. Energies are on a 2×1 k-mesh that is shifted off Γ. Levels are on a 2×2 one with Γ, which can miss a band's edge, and so are HSE06's energies, as differences from r²SCAN+rVV10's. One-shot HSE06 is HSE06's energy and levels on r²SCAN+rVV10's orbitals, without self-consistency. There is no vibrational energy, substrate or electrode. The cell has 24 cation sites, 4 in each layer, so the dopants aren't dilute. At each depth the learned potential PET-MAD, with an electrostatic term of ours, searched their sites and surroundings, from the undoped film's r²SCAN+rVV10 structure. The dopants stay in the named layers of cations, or for an anion beside them, and anything that only balances their charge may lie about a layer further. The middle is only 2 layers under a face's, so it isn't the bulk. It is both central layers, which dopants may share, so the sign of the vacuum's step there can depend on which the search took. r²SCAN+rVV10 relaxed the lowest few, with every atom free and steps from PET-MAD, and the other functionals' values are single points on the lowest that keeps the phase, or failing that the lowest. For the solution energy the undoped film takes up 1 cation of fluorite CeO2 and gives off 1 cation of rutile TiO2. By our own mark, a doped film keeps its phase if the bonds of the half of its cations that lie furthest from the dopants are, as vectors, within 0.16 Å of the undoped film's on average.", "known_errors": ["r²SCAN+rVV10's segregation energies, against 4 estimated from annealed surfaces (Y in ZrO2 and Al2O3, Ca in MgO and Mg in Al2O3): 143% off on average (our mark is 50%), and 3 are too large in size; 4 of 4 have the right sign. This missed our marks. Their trends across dopants, and the solution energies, are unchecked.", "The crystals' ionisation energies in HSE06, one-shot or self-consistent, against 9 from photoemission on oxides and GaN: 7% off on average (our mark is 10%), and 3 are too large in size; the changes between them are 71% off (mark 50%), and 24 of 27 go the right way. This missed our marks.", "A search with twice the effort, from another seed, found a lower form, by over 0.05 eV a cell, in 3 of 35 of the dopants' depths that keep their phase. The largest gain was 1.05 eV a cell, or 70% of their mean solution energy.", "In PBEsol, Quantum ESPRESSO's energies for each area differ from VASP's by 1.1% on average, in 82 of our bare films.", "On average over the 83 of our bare TiO2 films that had both, one-shot HSE06 differs from self-consistent HSE06 by 1.2% in the energy for each area, -0.04 eV (-0.4%) in the ionisation energy and +0.40 eV (+10.1%) in the gap.", "All these functionals put the anatase, brookite and α-PbO₂-type crystals under rutile, but calorimetry has the first two 27 and 7 meV per cation over it (Ranade et al., 2002), so comparisons of TiO2's phases are biased against rutile.", "A dopant's own empty level may be further off. One-shot gaps are wider than self-consistent ones by 10% in TiO2, 32% in CeO2, and within 5% of them in our other compounds that had both.", "A doped film often has several nearly tied forms, and which is lowest can change the vacuum's step by 1 eV, or as much as its whole size."], "thickness_at_the_crystal's_density_nm": 1.94, "segregation_energy_eV_per_Ce": {"about": "The film's energy with the dopants there, over that with them in its middle.", "in the top layer": {"r²SCAN+rVV10": -0.813, "r²SCAN": -0.734, "PBEsol": -0.644, "LDA": -0.772, "one-shot HSE06": -0.514, "methods_agree_on_the_sign": "yes"}, "in the second layer": {"r²SCAN+rVV10": -0.089, "r²SCAN": -0.085, "PBEsol": -0.065, "LDA": -0.07, "one-shot HSE06": -0.085, "methods_agree_on_the_sign": "yes"}}, "about_the_edges": "Against the vacuum beside each face. The film's own edges are its last filled and first empty levels, wherever in the film they lie.", "the_undoped_film's_own_edges_eV": {"r²SCAN+rVV10": {"top": {"ionisation_energy": 7.62, "electron_affinity": 5.25}, "bottom": {"ionisation_energy": 7.62, "electron_affinity": 5.26}, "gap": 2.36}, "one-shot HSE06": {"top": {"ionisation_energy": 8.31, "electron_affinity": 4.34}, "bottom": {"ionisation_energy": 8.31, "electron_affinity": 4.35}, "gap": 3.97}}, "about_the_sites": "Coordinations are Hoppe's effective ones, with their weighted bond lengths, and charges are Bader's.", "with_the_dopants": {"in the top layer": {"search": "PET-MAD relaxed 177 starts, of which 0 left the phase, and r²SCAN+rVV10 relaxed 1. Of PET-MAD's starts, 3 came from the forms that like dopants or hosts take.", "r²SCAN+rVV10_change_in_the_bonds_far_from_them_A": 0.01, "that_change_in_each_layer_from_the_top_A": [0.39, 0.15, 0.04, 0.02, 0.01, 0.01], "solution_energy_eV_per_Ce": {"r²SCAN+rVV10": 1.389, "r²SCAN": 1.417, "PBEsol": 1.29, "LDA": 1.139, "one-shot HSE06": 1.397, "methods_agree_on_the_sign": "yes"}, "change_from_the_undoped_film_in_the_top's_vacuum_over_the_bottom's_eV": {"r²SCAN+rVV10": -1.77, "r²SCAN": -1.78, "PBEsol": -1.66, "LDA": -1.66}, "the_film's_own_edges_eV": {"r²SCAN+rVV10": {"top": {"ionisation_energy": 5.86, "electron_affinity": 4.49}, "bottom": {"ionisation_energy": 7.63, "electron_affinity": 6.26}, "gap": 1.37}, "one-shot HSE06": {"top": {"ionisation_energy": 6.55, "electron_affinity": 2.73}, "bottom": {"ionisation_energy": 8.32, "electron_affinity": 4.5}, "gap": 3.82}}, "r²SCAN+rVV10_sites": [{"what": "Ce", "depth_under_the_top_layer_A": -0.36, "coordination": 4.8, "bond_A": 2.163, "bader_charge_e": 2.35}]}, "in the second layer": {"search": "PET-MAD relaxed 176 starts, of which 0 left the phase, and r²SCAN+rVV10 relaxed 2. Of PET-MAD's starts, 2 came from the forms that like dopants or hosts take. The others ended +0.00 eV from this one.", "r²SCAN+rVV10_change_in_the_bonds_far_from_them_A": 0.01, "that_change_in_each_layer_from_the_top_A": [0.06, 0.17, 0.03, 0.02, 0.01, 0.01], "solution_energy_eV_per_Ce": {"r²SCAN+rVV10": 2.112, "r²SCAN": 2.066, "PBEsol": 1.869, "LDA": 1.841, "one-shot HSE06": 1.826, "methods_agree_on_the_sign": "yes"}, "change_from_the_undoped_film_in_the_top's_vacuum_over_the_bottom's_eV": {"r²SCAN+rVV10": 0.4, "r²SCAN": 0.4, "PBEsol": 0.38, "LDA": 0.38}, "the_film's_own_edges_eV": {"r²SCAN+rVV10": {"top": {"ionisation_energy": 7.99, "electron_affinity": 5.84}, "bottom": {"ionisation_energy": 7.61, "electron_affinity": 5.45}, "gap": 2.15}, "one-shot HSE06": {"top": {"ionisation_energy": 8.68, "electron_affinity": 4.72}, "bottom": {"ionisation_energy": 8.3, "electron_affinity": 4.33}, "gap": 3.96}}, "r²SCAN+rVV10_sites": [{"what": "Ce", "depth_under_the_top_layer_A": 3.26, "coordination": 5.9, "bond_A": 2.17, "bader_charge_e": 2.38}]}, "in the middle": {"search": "PET-MAD relaxed 176 starts, of which 0 left the phase, and r²SCAN+rVV10 relaxed 3. Of PET-MAD's starts, 2 came from the forms that like dopants or hosts take. The others ended +0.27 and +0.27 eV from this one.", "r²SCAN+rVV10_change_in_the_bonds_far_from_them_A": 0.01, "that_change_in_each_layer_from_the_top_A": [0.02, 0.04, 0.2, 0.05, 0.01, 0.01], "solution_energy_eV_per_Ce": {"r²SCAN+rVV10": 2.202, "r²SCAN": 2.151, "PBEsol": 1.934, "LDA": 1.911, "one-shot HSE06": 1.911, "methods_agree_on_the_sign": "yes"}, "change_from_the_undoped_film_in_the_top's_vacuum_over_the_bottom's_eV": {"r²SCAN+rVV10": -0.43, "r²SCAN": -0.43, "PBEsol": -0.42, "LDA": -0.41}, "the_film's_own_edges_eV": {"r²SCAN+rVV10": {"top": {"ionisation_energy": 7.34, "electron_affinity": 5.38}, "bottom": {"ionisation_energy": 7.77, "electron_affinity": 5.81}, "gap": 1.96}, "one-shot HSE06": {"top": {"ionisation_energy": 8.03, "electron_affinity": 4.23}, "bottom": {"ionisation_energy": 8.46, "electron_affinity": 4.66}, "gap": 3.8}}, "r²SCAN+rVV10_sites": [{"what": "Ce", "depth_under_the_top_layer_A": 6.78, "coordination": 5.8, "bond_A": 2.163, "bader_charge_e": 2.38}]}}, "r²SCAN+rVV10_structure_with_the_dopants_in_the_top_layer": {"cell_A": [[5.901, 0.0, 0.0], [0.0, 6.483, 0.0], [0.0, 0.0, 32.9]], "fractional_positions": {"O": "0.5016 0.9973 0.7878; 0.0012 0.9346 0.7844; 0.2650 0.3172 0.7602; 0.7387 0.3170 0.7601; 0.2965 0.7074 0.7451; 0.7072 0.7073 0.7449; 0.5002 0.0389 0.7108; 0.9999 0.0259 0.7107; 0.0027 0.5040 0.6877; 0.4993 0.4795 0.6845; 0.2519 0.8102 0.6516; 0.7441 0.8090 0.6514; 0.2456 0.1996 0.6474; 0.7505 0.2002 0.6472; 0.9978 0.5094 0.6090; 0.4983 0.5103 0.6086; 0.4987 0.9985 0.5892; 0.9985 0.9958 0.5889; 0.7492 0.3044 0.5498; 0.2480 0.3046 0.5498; 0.7491 0.6971 0.5486; 0.2479 0.6970 0.5486; 0.4986 0.0017 0.5117; 0.9989 0.0024 0.5116; 0.4986 0.4983 0.4886; 0.9985 0.4980 0.4885; 0.2486 0.8047 0.4507; 0.7490 0.8047 0.4507; 0.7488 0.1937 0.4503; 0.2487 0.1937 0.4503; 0.9989 0.4997 0.4112; 0.4988 0.4997 0.4111; 0.9988 0.9977 0.3903; 0.4988 0.9976 0.3902; 0.7488 0.2999 0.3506; 0.2489 0.2999 0.3506; 0.7487 0.6964 0.3503; 0.2488 0.6964 0.3503; 0.9988 0.9983 0.3126; 0.4988 0.9983 0.3126; 0.9987 0.4965 0.2897; 0.4987 0.4965 0.2897; 0.7486 0.8081 0.2479; 0.2486 0.8081 0.2479; 0.2486 0.1847 0.2476; 0.7486 0.1847 0.2476; 0.4986 0.4968 0.2122; 0.9986 0.4968 0.2122", "Ce": "0.0018 0.5563 0.7624", "Ti": "0.2608 0.0115 0.7532; 0.7434 0.0112 0.7530; 0.5022 0.4820 0.7376; 0.9998 0.0096 0.6542; 0.4997 0.0085 0.6513; 0.2233 0.5076 0.6489; 0.7415 0.5080 0.6425; 0.2468 0.0007 0.5528; 0.7500 0.0007 0.5525; 0.4975 0.5015 0.5464; 0.9985 0.5006 0.5449; 0.4988 0.9994 0.4550; 0.9988 0.9997 0.4546; 0.2505 0.4994 0.4471; 0.7483 0.4994 0.4470; 0.2490 0.9993 0.3553; 0.7487 0.9993 0.3553; 0.9988 0.4989 0.3451; 0.4988 0.4989 0.3449; 0.9986 0.9965 0.2581; 0.4986 0.9965 0.2581; 0.2485 0.4962 0.2444; 0.7486 0.4962 0.2444"}}, "run_times": ["a crystal's r²SCAN+rVV10 relaxation in VASP, with steps from PET-MAD (6 atoms): 218 s on 8 vCPUs (AMD EPYC).", "a search of the faces with the learned potential PET-MAD, 4 runs (36 to 72 atoms): 146 to 462 s each on 16 vCPUs (AMD EPYC).", "a film's r²SCAN+rVV10 relaxation in VASP, with steps from PET-MAD, 12 runs (36 to 72 atoms): 1,017 to 5,610 s each on 16 vCPUs (AMD EPYC, Intel Xeon).", "a search of the dopants' sites with the learned potential PET-MAD, 6 runs (72 atoms): 116 to 167 s each on 32 vCPUs (AMD EPYC, Intel Xeon).", "a search of the dopants' sites with the learned potential PET-MAD, 3 runs (72 atoms): 64 to 74 s each on 8 vCPUs (AMD EPYC, Intel Xeon).", "a film's single points in VASP, in r²SCAN+rVV10, r²SCAN, PBEsol and the LDA, with Bader's charges by critic2, 4 runs (72 atoms): 1,906 to 3,639 s each on 16 vCPUs (AMD EPYC, Intel Xeon).", "a film's one-shot HSE06 single point in VASP, after one in r²SCAN+rVV10, 4 runs (72 atoms): 2,162 to 4,453 s each on 16 vCPUs (AMD EPYC, Intel Xeon).", "a crystal's single points in VASP, in r²SCAN+rVV10, r²SCAN, PBEsol and the LDA, with Bader's charges by critic2, 2 runs (6 to 12 atoms): 165 to 170 s each on 8 vCPUs (AMD EPYC).", "a crystal's one-shot HSE06 single point in VASP, after one in r²SCAN+rVV10, 3 runs (6 to 12 atoms): 158 to 351 s each on 8 vCPUs (AMD EPYC).", "a crystal's r²SCAN+rVV10 relaxation in VASP, with steps from PET-MAD (12 atoms): 352 s on 16 vCPUs (AMD EPYC).", "a crystal's single points in VASP, in r²SCAN+rVV10, r²SCAN, PBEsol and the LDA, with Bader's charges by critic2 (12 atoms): 230 s on 16 vCPUs (AMD EPYC)."]}